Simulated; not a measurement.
{"formula": "NaCaPS4", "space_group": "P2_1/m", "property": "spin–orbit splittings at the band edges", "method": {"name": "r²SCAN with spin–orbit coupling", "program": "dft", "known_error": "In our tests on 11 semiconductors with no atom heavier than tellurium, r²SCAN's split-off energies were typically 5% under the measured ones (in Carrier and Wei, arXiv:cond-mat/0403409), while its gaps are usually too narrow, and its spin splittings have had only one test against measurement (Sakano et al., arXiv:1205.3005)."}, "notes": ["The bands, and so the gap, were made self-consistent with spin–orbit coupling, with no atom moved.", "The crystal has an inversion, which with time reversal keeps every level twofold, so no band's spins are split.", "Coordinates of k are in the reciprocal axes of the conventional cell.", "The remaining notes are on the crystal's structure and ground state.", "The gap in r²SCAN is typically 20 to 30% too narrow, by our tests."], "values": {"r²SCAN_gap_without_the_coupling_eV": 2.86, "r²SCAN_gap_with_the_coupling_eV": 2.86, "valence_top_at": "Γ", "conduction_bottom_at": "zone-boundary point k = (0.5, 0, 0)", "valence_spin_splitting_meV": 0, "valence_spin_splitting_coefficient_α_eV_Å": 0, "conduction_spin_splitting_meV": 0, "conduction_spin_splitting_coefficient_α_eV_Å": 0}, "structure": {"cell": {"a": 6.461, "b": 6.564, "c": 7.938, "beta": 105.6}, "sites": [["Na", "2e", 0.2316, 0.25, 0.052], ["Ca", "2e", 0.2309, 0.25, 0.553], ["P", "2e", 0.7759, 0.25, 0.6937], ["S", "2e", 0.5816, 0.25, 0.8559], ["S", "2e", 0.6107, 0.25, 0.4358], ["S", "4f", 0.0185, 0.5051, 0.2579]], "relaxed_in": "r²SCAN", "starting_structure": "a calculated one from the Alexandria database"}, "ground_state": {"method": "r²SCAN", "program": "dft", "energy_above_hull_meV_per_atom": 0, "magnetic_order": "none"}, "notes_on_the_results": {"notes": ["Without the coupling, neither edge is a threefold level that lies clear of the other bands, so no split-off energy is given."]}, "run_times": {"this_property": ["r²SCAN+SOC single point with band energies (14 atoms, 30 k-points, with a search for the band edges over many further k-points): 8 s on 16 vCPUs (AMD EPYC)."]}}